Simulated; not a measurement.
{"molecule": "AuI2", "what": "The cross section and rate for the ionisation of gold diiodide by electrons, with its polarisability, in the gas", "formula": "AuI2", "about": "Each species is calculated as one molecule in vacuum, in its lowest form found. Molecules are chosen to fill series, and some have never been made.", "series": ["The ions of MI2, in the gas", "The ions of AuX2, in the gas", "The ions of AuIₙ, in the gas"], "method": {"structure": "The lowest form found of the neutral, a doublet, from starts that the learned potential OrbMol-v2 proposed. It was relaxed in ωB97X-D3(BJ), in PySCF.", "cross_section": "The binary-encounter-Bethe (BEB) model of Kim and Rudd (Phys. Rev. A 50, 3954), a formula with no fitted constant, on the binding and kinetic energies of Hartree–Fock orbitals from PySCF 2.15.1. Those are in def2-TZVP. The level with the largest share (61%) of the orbital that ωB97X-D3(BJ)'s ion lacks is moved to ωB97M-V's vertical ionisation energy, as is any that lies above that, and the others keep Hartree–Fock's energies, which are often too deep. The rates depend strongly on those levels, so they're rougher than the peak. It's the total over all the ions that a collision gives, but leaves out excitation followed by autoionisation. Orbitals of like energies are listed together. Atoms beyond Ne have that basis uncontracted, and SBKJC core potentials, after Huo and Kim (Chem. Phys. Lett. 319, 576). Ionisation from those cores is left out.", "on_G₀W₀'s_levels": "The same sum, on ωB97X-D3(BJ)'s orbitals in that basis, with their binding energies from PySCF's G₀W₀ (density-fitted, by analytic continuation), and with no level moved. Each estimates a band of the photoelectron spectrum, without spin–orbit coupling, though beyond about 20 eV a real band often breaks up into satellites. Levels that DFT puts deeper than 40 eV only keep DFT's energies, and are marked so. A level's make-up is Löwdin's, in the free atoms' orbitals. Each spin has levels of its own, which only roughly stand for the ion's multiplets.", "dipole_and_polarisability": "ωB97M-V without its VV10 term, in PySCF, with all electrons in x2c-TZVPPall and diffuse functions. The polarisability is the electronic part alone, from the dipole in small static fields."}, "checks_against_measurements": ["On 1 measured peak cross section of a transition metal's compound, BEB on Hartree–Fock's levels is off by 0.30 Å² (2.0%), but that is too few to judge. BEB on G₀W₀'s levels is off by 9.7%.", "The rates, and the cross sections away from the peak, aren't checked.", "On 23 measured first photoelectron bands of transition metals' compounds (mostly closed shells), G₀W₀ is off by a mean of 0.25 eV (2.6%) and at most 0.7 eV, which passes the limit of 5% that was set beforehand. Their deeper levels aren't checked.", "On 16 measured polarisabilities (of hydrides, halides, three metallocenes and OsO4), ωB97M-V is off by a mean of 0.31 Å³ (3.6%), which passes the limit of 6% that was set beforehand, as do its trends. It had no case like this one, so this counts as unchecked."], "vertical_ionisation_energy_eV": {"ωB97M-V": 8.67, "PBE0-D3(BJ)": 8.89, "r²SCAN-D4": 8.75, "B2GP-PLYP-D3(BJ)": 8.89, "CCSD(T)": 8.8}, "Hartree–Fock_orbitals_[binding_eV,kinetic_eV,electrons]": [[8.4, 11.7, 1, "moved to the ionisation energy"], [9.9, 22.3, 1, "moved to the ionisation energy"], [10.2, 22.2, 1], [10.9, 12.9, 2], [10.9, 23.0, 1], [11.3, 16.1, 2], [11.4, 30.8, 2], [11.8, 13.2, 1], [13.4, 51.1, 1], [14.2, 69.7, 4], [15.3, 60.6, 2], [15.7, 45.5, 1], [15.8, 60.8, 1], [16.0, 46.6, 1], [23.8, 11.1, 1], [24.5, 12.5, 1], [25.0, 11.0, 1], [25.5, 12.0, 1], [77.0, 68.0, 6], [129.7, 52.3, 2]], "BEB_cross_section_Å²": {"10 eV": 0.364, "12 eV": 1.45, "15 eV": 3.98, "20 eV": 7.76, "30 eV": 12.2, "50 eV": 15.0, "70 eV": 15.1, "100 eV": 14.2, "200 eV": 10.9, "500 eV": 6.23, "1000 eV": 3.75}, "its_peak": {"eV": 62, "Å²": 15.2}, "BEB_rate_coefficient_for_Maxwellian_electrons_m³_per_s": {"kT = 2 eV": {"value": 7.5e-16, "with_the_methods'_highest_and_lowest_ionisation_energies": [7e-16, 7.5e-16]}, "kT = 3 eV": {"value": 5.2e-15, "with_the_methods'_highest_and_lowest_ionisation_energies": [5e-15, 5.2e-15]}, "kT = 5 eV": {"value": 2.9e-14, "with_the_methods'_highest_and_lowest_ionisation_energies": [2.8e-14, 2.9e-14]}, "kT = 10 eV": {"value": 1.3e-13, "with_the_methods'_highest_and_lowest_ionisation_energies": [1.3e-13, 1.3e-13]}}, "on_G₀W₀'s_levels": {"G₀W₀_levels_[binding_eV,kinetic_eV,electrons,make-up]": [[9.2, 12.5, 1, "98% I 5p"], [9.2, 25.7, 1, "85% I 5p"], [9.4, 25.7, 1, "85% I 5p"], [9.8, 26.0, 1, "85% I 5p"], [10.2, 13.0, 2, "99% I 5p"], [10.6, 13.3, 1, "100% I 5p"], [10.7, 35.9, 2, "34% Au 5d, 34% Au 6s"], [10.8, 16.3, 2, "97% I 5p"], [12.0, 68.7, 4, "100% Au 5d"], [12.1, 49.4, 1, "76% Au 5d, 23% I 5p"], [13.0, 56.2, 2, "85% Au 5d"], [13.2, 56.6, 1, "85% Au 5d"], [14.0, 40.7, 2, "52% Au 5d, 37% I 5p"], [20.9, 11.3, 1, "99% I 5s"], [21.5, 11.9, 3, "89% I 5s"], [68.7, 68.8, 6, "100% Au 5p", "DFT's"], [117.4, 53.8, 2, "99% Au 5s", "DFT's"]], "BEB_cross_section_Å²": {"10 eV": 0.233, "12 eV": 1.81, "15 eV": 4.99, "20 eV": 9.24, "30 eV": 14.2, "50 eV": 17.2, "70 eV": 17.2, "100 eV": 16.1, "200 eV": 12.2, "500 eV": 6.97, "1000 eV": 4.18}, "its_peak": {"eV": 60, "Å²": 17.3}, "BEB_rate_coefficient_for_Maxwellian_electrons_m³_per_s": {"kT = 2 eV": 8.7e-16, "kT = 3 eV": 6.2e-15, "kT = 5 eV": 3.5e-14, "kT = 10 eV": 1.5e-13}, "agreement": "Its first level, at 9.23 eV, is 3% above ωB97M-V's vertical ionisation energy without its spin–orbit shift. Its peak is 14% above that on Hartree–Fock's levels, and its rate at kT = 3 eV is 19% above theirs."}, "in_ωB97M-V": {"dipole_moment_D": 0.0, "mean_polarisability_Å³": 50.6}, "atoms_in_ωB97X-D3(BJ)_Å": "Au 0.000 0.000 0.000; I -1.147 1.397 1.703; I 1.147 -1.396 -1.704", "run_times": ["ωB97X-D3(BJ) relaxations of a neutral species, with its vibrations, and its single points in four functionals and with spin–orbit coupling, and its ions at that structure, its Hartree–Fock orbitals and its dipole in small fields, in PySCF (3 atoms): 776 s on 8 vCPUs (AMD EPYC).", "ωB97X-D3(BJ) single points of a neutral and its cation, with the neutral's Hartree–Fock orbitals and G0W0 levels, in PySCF (3 atoms): 85 s on 4 vCPUs (Intel Xeon)."]}